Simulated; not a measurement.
{"formula": "NaMnCrCl6", "space_group": "P-31c", "property": "band gap", "method": {"name": "HSE06, without phonons or spin–orbit coupling", "program": "dft", "known_error": "In our tests on 44 magnetic insulators of 3d metals, HSE06 missed the measured gap, mostly an edge of absorption, by 0.7 eV on average, and was usually too wide."}, "notes": ["The least direct gap is taken within one spin.", "HSE06's band edges were sought on its k-mesh, at points where the ground state's bands lie at or near their edges, and where its own levels pointed to a narrower gap. So a place that symmetry doesn't fix is usually taken from those bands, and is only rough.", "Excitations within a partly filled d shell can absorb light far below this gap.", "Coordinates of k are in the reciprocal axes of the conventional cell.", "The remaining notes are on the crystal's structure and ground state.", "r²SCAN+U can choose the wrong magnetic order, or give one to a crystal that really has none."], "caution": "The crystal's structure or ground state is in some doubt; see the notes after the results.", "values": {"band_gap_eV": 3.32, "gap_type": "indirect", "valence_top_at": "near k = (0.67, −0.33, 0.33)", "conduction_bottom_at": "near k = (0.4, −0.17, 0.33)", "least_direct_gap_eV": 3.36, "least_direct_gap_at": "near k = (0.25, 0.25, 0.5)", "sizes_of_the_largest_moments_within_atomic_spheres_μB": {"Mn": 4.51, "Cr": 2.78}}, "structure": {"cell": {"a": 6.337, "c": 12.132}, "sites": [["Na", "2b", 0, 0, 0], ["Mn", "2c", "1/3", "2/3", 0.25], ["Cr", "2d", "2/3", "1/3", 0.25], ["Cl", "12i", 0.0206, 0.3707, 0.6372]], "relaxed_in": "r²SCAN+U (U = 1.7 eV on Mn and 1 eV on Cr)", "starting_structure": "a calculated one from the Alexandria database"}, "ground_state": {"method": "r²SCAN+U", "program": "dft", "energy_above_hull_meV_per_atom": 2, "band_gap_eV": 2.25, "magnetic_order": "ferromagnetic", "kind_of_order_is_decided_in_this_method": false}, "notes_on_the_results": {"notes": ["At their nearest, the two edges' k-points lie 0.26 Å⁻¹ apart.", "Both edges belong to the majority spin.", "The remaining notes are on the crystal's structure and ground state.", "The magnetic order is undecided, since the lowest states are too close to rank with confidence."]}, "run_times": {"this_property": ["HSE06 single point with band energies (18 atoms, 32 k-points, bands at 3 k-points, spin-polarised): 1.9 min on 16 vCPUs (Intel Xeon)."]}}